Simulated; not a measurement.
{"formula": "ZrTiCo", "space_group": "P2_1/m", "property": "orbital make-up of the electronic states", "method": {"name": "r²SCAN, with Löwdin's projections of the states", "program": "our DFT code", "known_error": "In our tests on 61 crystals, our DFT code and VASP agreed within 0.05 eV on a centre and 1 point on a share nine times in ten, but another choice of orbitals often changes a share by 10 to 60% of itself, and typically moves a centre by 0.1 eV, or by 0.3 for an early metal's d and 0.7 for a metal's p."}, "notes": ["Our DFT code projects the states on free atoms' orbitals, made orthogonal by Löwdin's method, and our own script averages over energy, so counts and shares are approximate.", "A shell's centre is the mean energy of the middle 80% of its filled states, over all its element's atoms, and its marks are the means around their 10% and 90% points. Its count includes its share of the bonds, so a formally empty shell has one too.", "Energies are from the Fermi level, and states are counted down to −12 eV, or −17 for Zr 4d and Ti 3d. A shell may have gaps between its marks, so its centre is a mean and needn't be a level. Weight in a distant band can pull a mark far out, and the centre too.", "Densities of states are of both spins, and are converged to about 5%, except beside narrow peaks and in dips. Those at the Fermi level are averaged over about 0.1 eV, so beside a steep edge they take in its tail.", "The rest of the states lies in shells that aren't named, such as most elements' outer s, or in no orbital, as between the atoms. Most metals' empty p shells aren't projected on, so their neighbours' counts and shares take in part of that weight.", "The remaining notes are on the crystal's structure and ground state.", "r²SCAN puts the magnetic metals Cr, Fe and Co too low in energy beside many of their compounds, so one that has been made can seem unstable, most of all where that element is among its competing phases."], "structure": {"cell": {"a": 5.117, "b": 3.926, "c": 5.35, "beta": 107.56}, "sites": [["Zr", "2e", 0.0718, 0.25, 0.2665], ["Ti", "2e", 0.4507, 0.25, 0.8149], ["Co", "2e", 0.6394, 0.25, 0.4383]], "relaxed_in": "r²SCAN", "starting_structure": "a calculated one from the Alexandria database"}, "values": {"filled_shells": {"Zr 4d": {"electrons_per_atom": 3.1, "centre_eV": -1.86, "lower_mark_eV": -3.6, "upper_mark_eV": -0.4}, "Ti 3d": {"electrons_per_atom": 3.0, "centre_eV": -1.71, "lower_mark_eV": -3.4, "upper_mark_eV": -0.4}, "Co 3d": {"electrons_per_atom": 7.9, "centre_eV": -2.24, "lower_mark_eV": -3.3, "upper_mark_eV": -1.1}}, "states_at_the_fermi_level_per_eV_per_atom": 0.82, "mean_states_per_eV_per_atom_in_ranges_from_the_fermi_level": {"−1.5 to 0 eV": 1.04, "−0.3 to 0 eV": 0.73, "0 to 0.3 eV": 1.19, "0 to 1.5 eV": 1.17}, "shares_at_the_fermi_level_percent": {"Ti 3d": 37, "Zr 4d": 33, "Co 3d": 18, "the rest": 12}, "states_at_the_fermi_level_per_eV_per_atom_of_its_element": {"Zr 4d": 0.83, "Ti 3d": 0.91, "Co 3d": 0.43}}, "ground_state": {"method": "r²SCAN", "program": "our DFT code", "energy_above_hull_meV_per_atom": 147, "magnetic_order": "none"}, "notes_on_the_results": {"notes": ["Within 1.5 eV of the Fermi level the density of states, per eV and atom and averaged over about 0.1 eV, is highest (1.49) at −0.55 eV. Within 1.5 eV of the Fermi level it is lowest (0.69) at −0.10 eV.", "The remaining notes are on the crystal's structure and ground state.", "Another structure of this formula, one from Alexandria in space group Imma, lies 84 meV per atom below the crystal."]}, "run_times": {"this_property": ["Our DFT code, r²SCAN single point with density of states (6 atoms, 441 k-points, 3,094-point k-mesh for the density of states): 13 s on 16 vCPUs (AMD EPYC)."]}}